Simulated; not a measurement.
{"material": "amorphous La₀.₈Zr₀.₂O₀.₉₇N₀.₄₂ on GaN", "family": "amorphous insulators on GaN and silicon carbide", "design": {"channel": "GaN", "host": "La", "guest": "Zr", "share": 0.2, "nitrogen": 0.3}, "what": "one cell of amorphous La₀.₈Zr₀.₂O₀.₉₇N₀.₄₂", "formula": "La32Zr8N16O40", "method": "Quenched from the melt with the learned potential PET-MAD, which also gave the vibrations, and relaxed with its cell in r²SCAN (our DFT code). The gap with vibrations is from one snapshot, so its difference from the gap at rest is noisy. A gap is at Γ. It passes over one filled level for every 20 anions, and up to as many empty ones that are spread over fewer than ten atoms. The optical permittivity is from r²SCAN in VASP.", "check_against_measurements": {"summary": "Barriers for holes were compared with 18 photoemission values from three groups, mostly of simple oxides on GaN. A change of insulator within one group's values was 0.63 eV off, against 1.03 eV for predicting no change, but among the metal oxides alone it was hardly better than predicting no change. Barriers for electrons failed the same check (1.6 eV off, no better than no change), and oxynitrides, the interface's own dipole and the other properties are unchecked.", "properties": {"barrier for holes": {"bar": "missed, with an error in a change of 0.63 eV, where 0.5 was allowed and predicting no change gives 1.03", "least_change_taken_as_resolved": "0.65 eV"}}, "failed": {"barrier for electrons": "an error in a change of 1.63 eV, against a bar of 0.50 and 1.60 for predicting no change"}}, "known_limit": "Against 12 measured cases on GaN and SiC, ten of this method's conduction edges were within about 0.8 eV, as often high as low. MgO's was about 3 eV too low, and that of an oxide of Al and Ti 1.5 eV too high. So a change in the barrier for electrons between insulators was no better than predicting none.", "caveats": ["By our own rule, a cell is partly crystallised if its cations' strongest Bragg peak is over half a perfect crystal's. Glassy ones have 0.15 to 0.4 of it, and some lie between.", "The hybrid's gaps of these glasses can miss those of real films by about 2 eV either way. Silica's is 9.9 eV against a measured 8.9 (Afanas'ev and Stesmans, 2000), and MgO's barriers on GaN are 2.3 eV for holes and 0.1 for electrons, against a measured 1.2 and 2.8 (Supardan and colleagues, 2019)."], "quench_ps": 13.8, "partly_crystallised": false, "density_g_cm3": 5.932, "optical_permittivity_zz": 5.083, "gap_ev": {"r2scan": 2.606, "hse06": 3.34, "dielectric_dependent_pbe0": 3.686, "dielectric_dependent_pbe0_with_vibrations": 3.49}, "cations": {"La": {"anions_around": 5.969, "median_bond_angstrom": 2.482}, "Zr": {"anions_around": 5.625, "median_bond_angstrom": 2.121}}, "largest_force_left_ev_angstrom": 0.055, "structure_from_learned_potential": {"lattice_angstrom": [[11.955, 0.0, 0.0], [0.0, 11.955, 0.0], [0.0, 0.0, 11.955]], "sites_fractional": [["La", 0.7334, 0.4263, 0.7296], ["O", 0.2204, 0.205, 0.2353], ["La", 0.9286, 0.9141, 0.6318], ["O", 0.7138, 0.017, 0.0148], ["O", 0.1364, 0.6182, 0.7771], ["O", 0.8038, 0.0214, 0.4459], ["La", 0.7776, 0.1683, 0.5696], ["La", 0.0259, 0.7875, 0.1288], ["La", 0.4081, 0.1376, 0.2835], ["La", 0.3426, 0.3116, 0.0229], ["La", 0.5899, 0.9439, 0.4457], ["La", 0.0297, 0.4649, 0.677], ["La", 0.5822, 0.6502, 0.5799], ["O", 0.3281, 0.9929, 0.1843], ["O", 0.6052, 0.0281, 0.2714], ["O", 0.1783, 0.8983, 0.0306], ["Zr", 0.8059, 0.7534, 0.3238], ["O", 0.046, 0.0211, 0.499], ["La", 0.0927, 0.4912, 0.207], ["O", 0.5879, 0.5777, 0.7852], ["O", 0.8801, 0.5675, 0.718], ["N", 0.4889, 0.5267, 0.1618], ["O", 0.1202, 0.3994, 0.3879], ["O", 0.9026, 0.2336, 0.409], ["Zr", 0.1858, 0.5267, 0.921], ["N", 0.7878, 0.0138, 0.7371], ["La", 0.3811, 0.9945, 0.9976], ["Zr", 0.5699, 0.3857, 0.4817], ["O", 0.9101, 0.8108, 0.4514], ["La", 0.882, 0.0153, 0.9112], ["O", 0.2527, 0.1418, 0.9643], ["N", 0.674, 0.2789, 0.3926], ["O", 0.9917, 0.0939, 0.2581], ["N", 0.7851, 0.5214, 0.9965], ["O", 0.0791, 0.7955, 0.6355], ["La", 0.892, 0.3296, 0.002], ["O", 0.4982, 0.5449, 0.4239], ["O", 0.5783, 0.8288, 0.6684], ["N", 0.6995, 0.5003, 0.2848], ["Zr", 0.8182, 0.546, 0.1693], ["La", 0.7818, 0.1384, 0.2663], ["O", 0.2912, 0.8281, 0.7465], ["Zr", 0.5679, 0.6238, 0.2821], ["O", 0.4668, 0.7637, 0.2477], ["La", 0.2102, 0.9628, 0.6017], ["N", 0.5485, 0.3351, 0.6423], ["N", 0.0864, 0.6324, 0.0229], ["La", 0.4512, 0.7429, 0.8204], ["O", 0.0242, 0.4328, 0.8723], ["O", 0.1526, 0.5673, 0.5492], ["La", 0.4192, 0.4485, 0.7623], ["N", 0.913, 0.4062, 0.191], ["O", 0.4688, 0.1712, 0.0872], ["N", 0.3882, 0.0143, 0.441], ["O", 0.4172, 0.3088, 0.4243], ["N", 0.3522, 0.595, 0.916], ["N", 0.0606, 0.9985, 0.7729], ["La", 0.0918, 0.2138, 0.3918], ["N", 0.5981, 0.071, 0.5947], ["O", 0.9364, 0.825, 0.9459], ["O", 0.2536, 0.7849, 0.5022], ["N", 0.841, 0.8938, 0.239], ["La", 0.5966, 0.3529, 0.2131], ["N", 0.3884, 0.6059, 0.6413], ["La", 0.4279, 0.1721, 0.5872], ["La", 0.1336, 0.0771, 0.1201], ["La", 0.2971, 0.4994, 0.4237], ["N", 0.2238, 0.6316, 0.2921], ["La", 0.1232, 0.8295, 0.8568], ["Zr", 0.621, 0.981, 0.7317], ["O", 0.6985, 0.703, 0.1811], ["La", 0.6368, 0.8882, 0.1304], ["O", 0.6978, 0.4927, 0.5396], ["La", 0.3109, 0.8543, 0.3263], ["La", 0.1352, 0.1806, 0.8182], ["Zr", 0.9571, 0.9597, 0.3581], ["O", 0.2557, 0.3692, 0.8487], ["La", 0.9186, 0.6255, 0.8969], ["N", 0.9339, 0.6485, 0.2658], ["O", 0.5115, 0.0476, 0.8468], ["O", 0.8816, 0.3474, 0.6167], ["O", 0.0054, 0.1594, 0.9809], ["O", 0.4859, 0.8178, 0.9987], ["O", 0.7676, 0.2778, 0.857], ["La", 0.0774, 0.7049, 0.4278], ["O", 0.5167, 0.3715, 0.9375], ["O", 0.2468, 0.1503, 0.6569], ["O", 0.2331, 0.4557, 0.0784], ["La", 0.8417, 0.4124, 0.411], ["La", 0.3382, 0.6515, 0.1163], ["La", 0.5876, 0.5469, 0.9828], ["O", 0.6526, 0.7454, 0.412], ["Zr", 0.2386, 0.6839, 0.6464], ["O", 0.7228, 0.2522, 0.1117], ["O", 0.0974, 0.8727, 0.3028], ["La", 0.6217, 0.1881, 0.9485]]}, "structure_after_r2scan": {"lattice_angstrom": [[11.692, -0.24, 0.202], [-0.24, 12.163, 0.113], [0.202, 0.113, 11.896]], "sites_fractional": [["La", 0.7273, 0.4196, 0.7285], ["O", 0.2355, 0.2199, 0.2399], ["La", 0.9293, 0.9068, 0.6332], ["O", 0.6633, 0.9865, 0.957], ["O", 0.1364, 0.6277, 0.7787], ["O", 0.8093, 0.0147, 0.4513], ["La", 0.7948, 0.1587, 0.5886], ["La", 0.0313, 0.7904, 0.1234], ["La", 0.425, 0.1516, 0.3037], ["La", 0.3447, 0.3319, 0.0546], ["La", 0.597, 0.9446, 0.462], ["La", 0.0358, 0.463, 0.6783], ["La", 0.5973, 0.6449, 0.5805], ["O", 0.3485, 0.0094, 0.1764], ["O", 0.6102, 0.0147, 0.2728], ["O", 0.1851, 0.9128, 0.0219], ["Zr", 0.805, 0.7576, 0.3203], ["O", 0.052, 0.0203, 0.4996], ["La", 0.0845, 0.4885, 0.2025], ["O", 0.592, 0.575, 0.7813], ["O", 0.8752, 0.5703, 0.7145], ["N", 0.4745, 0.5219, 0.1669], ["O", 0.093, 0.4032, 0.3931], ["O", 0.9024, 0.2304, 0.4183], ["Zr", 0.1706, 0.5212, 0.9185], ["N", 0.8005, 0.0148, 0.7413], ["La", 0.375, 0.9872, 0.9842], ["Zr", 0.5662, 0.3848, 0.4723], ["O", 0.912, 0.8085, 0.448], ["La", 0.8851, 0.0109, 0.9159], ["O", 0.2733, 0.1623, 0.9693], ["N", 0.6602, 0.274, 0.3758], ["O", 0.0042, 0.1004, 0.2677], ["N", 0.7714, 0.5117, 0.0064], ["O", 0.0845, 0.8003, 0.6411], ["La", 0.8997, 0.3263, 0.0053], ["O", 0.4942, 0.5473, 0.4322], ["O", 0.5984, 0.826, 0.6911], ["N", 0.6948, 0.5121, 0.2964], ["Zr", 0.8142, 0.5528, 0.1723], ["La", 0.7869, 0.1333, 0.2781], ["O", 0.3009, 0.8304, 0.743], ["Zr", 0.5607, 0.6182, 0.2805], ["O", 0.4722, 0.7657, 0.2379], ["La", 0.2236, 0.9661, 0.5927], ["N", 0.5457, 0.3382, 0.6397], ["N", 0.1013, 0.6327, 0.0297], ["La", 0.4506, 0.7316, 0.8134], ["O", 0.9971, 0.4528, 0.875], ["O", 0.156, 0.5723, 0.5457], ["La", 0.4032, 0.4445, 0.755], ["N", 0.8932, 0.4074, 0.1976], ["O", 0.4911, 0.2282, 0.1238], ["N", 0.3919, 0.0098, 0.4494], ["O", 0.4057, 0.3199, 0.429], ["N", 0.3486, 0.5595, 0.9296], ["N", 0.0554, 0.9979, 0.782], ["La", 0.0981, 0.217, 0.4011], ["N", 0.6131, 0.0633, 0.6122], ["O", 0.9332, 0.8196, 0.9465], ["O", 0.2568, 0.7866, 0.4927], ["N", 0.8528, 0.8962, 0.2337], ["La", 0.6333, 0.3532, 0.1937], ["N", 0.392, 0.6183, 0.6529], ["La", 0.45, 0.1631, 0.6339], ["La", 0.1467, 0.0909, 0.1235], ["La", 0.2948, 0.4952, 0.4176], ["N", 0.2219, 0.6222, 0.2868], ["La", 0.1215, 0.8305, 0.8492], ["Zr", 0.6309, 0.9763, 0.7597], ["O", 0.6979, 0.706, 0.178], ["La", 0.6221, 0.881, 0.1319], ["O", 0.7024, 0.4883, 0.5358], ["La", 0.3248, 0.8691, 0.3206], ["La", 0.1454, 0.1811, 0.8206], ["Zr", 0.9666, 0.9581, 0.3582], ["O", 0.2075, 0.3881, 0.7809], ["La", 0.9043, 0.622, 0.8903], ["N", 0.9346, 0.6532, 0.2624], ["O", 0.4917, 0.0712, 0.8229], ["O", 0.8839, 0.3453, 0.6201], ["O", 0.0094, 0.1564, 0.9847], ["O", 0.4559, 0.809, 0.9964], ["O", 0.7664, 0.2708, 0.8575], ["La", 0.0809, 0.7028, 0.4177], ["O", 0.5119, 0.366, 0.9228], ["O", 0.2517, 0.1444, 0.6597], ["O", 0.1607, 0.3982, 0.0462], ["La", 0.8522, 0.4098, 0.4133], ["La", 0.3345, 0.6629, 0.1113], ["La", 0.5759, 0.5397, 0.9771], ["O", 0.649, 0.7528, 0.4142], ["Zr", 0.239, 0.6906, 0.64], ["O", 0.7439, 0.2166, 0.0996], ["O", 0.1088, 0.8784, 0.2953], ["La", 0.6133, 0.1913, 0.9497]]}, "run_times": ["r²SCAN and HSE06 on the channel's crystal in our DFT code (4 atoms): 11 s on 16 vCPUs (Intel Xeon).", "melt, quench and vibrations of the glass with PET-MAD, 6 runs (96 atoms): 1,643 to 3,954 s each on 4 vCPUs (AMD EPYC).", "r²SCAN relaxation of the glass in our DFT code, 6 runs (96 atoms): 347 to 2,919 s each on 16 vCPUs (AMD EPYC, Intel Xeon).", "levels of the glass in our DFT code, once with HSE06 and twice with dielectric-dependent PBE0, 6 runs (96 atoms): 234 to 746 s each on 16 vCPUs (AMD EPYC, Intel Xeon).", "melt and quench of the insulator on the channel with PET-MAD, 10 runs (274 atoms): 564 to 1,805 s each on 16 vCPUs (AMD EPYC, Intel Xeon).", "r²SCAN relaxation of the stack in our DFT code, 10 runs (364 atoms): 614 to 1,422 s each on 16 vCPUs (AMD EPYC, Intel Xeon)."]}